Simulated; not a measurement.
{"series": "Ions by the loss of Cl from TaClₙ, in the gas", "what_changes": "the number of Cl ligands, n", "about": "These values are gathered from the members' own records, and the series may have further members that aren't given here. A pair of members is compared in the methods that have both. The methods disagree on it if two put it in opposite orders, each by more than any stated margin, and it's otherwise too close to tell if one is within that margin. Signs are counted likewise. A percentage is null where the mean size is within the margin. Agreement between methods doesn't show that they're right.", "quantities": [{"quantity": "the threshold at 0 K of dissociative attachment, with the electron on what is lost, in eV", "methods_and_checks": ["A threshold is the least energy that an electron has to bring for the parts at rest, with no barrier or resonance calculated, and a negative one means that the step gives out energy. Single points in PySCF, in a triple-zeta basis with diffuse functions (quadruple zeta for CCSD(T)), on ωB97X-D3(BJ) structures, with a shared spin–orbit shift and, unless the value is vertical, zero-point energy. A member may never have been made. Each ion has the lowest form that any start reached. Other isomers weren't searched for, and may lie lower. Thresholds of attachment aren't checked against measurements."], "members": [{"member": "e⁻ + TaCl → Ta + Cl⁻", "note": "The methods disagree on the spin of TaCl: the quintet is lower in PBE0-D3(BJ) and r²SCAN-D4, by up to 0.22 eV. The relaxed TaCl is taken as the triplet in every method. In the reference determinant of B2GP-PLYP-D3(BJ), TaCl is a mixture of spins (⟨S²⟩ is 2.36, against 2.00 for a pure triplet), which makes B2GP-PLYP-D3(BJ) less sure. Its own record has more doubts.", "ωB97M-V": 0.7, "PBE0-D3(BJ)": 0.81, "r²SCAN-D4": 0.87, "B2GP-PLYP-D3(BJ)": 0.75, "CCSD(T)": 0.76}, {"member": "e⁻ + TaCl2 → TaCl + Cl⁻", "note": "The methods disagree on the spin of TaCl2: the doublet is lower in ωB97M-V, by up to 0.03 eV. The relaxed TaCl2 is taken as the quartet in every method. The methods disagree on the spin of TaCl: the quintet is lower in PBE0-D3(BJ) and r²SCAN-D4, by up to 0.22 eV. The relaxed TaCl is taken as the triplet in every method. Its own record has more doubts.", "ωB97M-V": 1.33, "PBE0-D3(BJ)": 1.76, "r²SCAN-D4": 1.88, "B2GP-PLYP-D3(BJ)": 1.64, "CCSD(T)": 1.48}, {"member": "e⁻ + TaCl3 → TaCl2 + Cl⁻", "note": "The methods disagree on the spin of TaCl3: the triplet is lower in PBE0-D3(BJ), by up to 0.03 eV. The relaxed TaCl3 is taken as the singlet in every method. The methods disagree on the spin of TaCl2: the doublet is lower in ωB97M-V, by up to 0.03 eV. The relaxed TaCl2 is taken as the quartet in every method. Its own record has more doubts.", "ωB97M-V": 1.38, "PBE0-D3(BJ)": 1.23, "r²SCAN-D4": 1.34, "B2GP-PLYP-D3(BJ)": 1.36, "CCSD(T)": 1.27}, {"member": "e⁻ + TaCl4 → TaCl3 + Cl⁻", "note": "The methods disagree on the spin of TaCl3: the triplet is lower in PBE0-D3(BJ), by up to 0.03 eV. The relaxed TaCl3 is taken as the singlet in every method. In ωB97M-V, TaCl3 is a mixture of spins (⟨S²⟩ is 0.43, against 0.00 for a pure singlet), and no energy is corrected for that.", "ωB97M-V": 0.68, "PBE0-D3(BJ)": 0.89, "r²SCAN-D4": 0.87, "B2GP-PLYP-D3(BJ)": 0.88, "CCSD(T)": 0.74}, {"member": "e⁻ + TaCl5 → TaCl4 + Cl⁻", "ωB97M-V": -0.07, "PBE0-D3(BJ)": 0.12, "r²SCAN-D4": 0.2, "B2GP-PLYP-D3(BJ)": 0.22, "CCSD(T)": 0.08}], "agreement": {"margin": 0.05, "all methods": {"on_each_member's_sign": {"agree": 4, "disagree": 1}, "on_each_pair's_order": {"agree": 8, "disagree": 0, "too_close_to_tell": 2}}, "PBE0-D3(BJ) against ωB97M-V": {"on_each_member's_sign": {"agree": 4, "disagree": 1}, "on_each_pair's_order": {"agree": 8, "disagree": 0, "too_close_to_tell": 2}, "mean_difference": 0.158, "mean_absolute_difference_as_percent_of_the_mean_size": 26.2, "mean_absolute_difference_in_changes_between_members_as_percent_of_their_mean_size": 35.5}, "r²SCAN-D4 against ωB97M-V": {"on_each_member's_sign": {"agree": 4, "disagree": 1}, "on_each_pair's_order": {"agree": 8, "disagree": 0, "too_close_to_tell": 2}, "mean_difference": 0.228, "mean_absolute_difference_as_percent_of_the_mean_size": 29.3, "mean_absolute_difference_in_changes_between_members_as_percent_of_their_mean_size": 36.1}, "B2GP-PLYP-D3(BJ) against ωB97M-V": {"on_each_member's_sign": {"agree": 4, "disagree": 1}, "on_each_pair's_order": {"agree": 8, "disagree": 0, "too_close_to_tell": 2}, "mean_difference": 0.166, "mean_absolute_difference_as_percent_of_the_mean_size": 20.9, "mean_absolute_difference_in_changes_between_members_as_percent_of_their_mean_size": 25.4}, "CCSD(T) against ωB97M-V": {"on_each_member's_sign": {"agree": 4, "disagree": 1}, "on_each_pair's_order": {"agree": 8, "disagree": 0, "too_close_to_tell": 2}, "mean_difference": 0.062, "mean_absolute_difference_as_percent_of_the_mean_size": 12.7, "mean_absolute_difference_in_changes_between_members_as_percent_of_their_mean_size": 17.2}}}, {"quantity": "the threshold at 0 K of dissociative ionisation, in eV", "methods_and_checks": ["A threshold is the least energy that an electron has to bring for the parts at rest, with no barrier or resonance calculated, and a negative one means that the step gives out energy. Single points in PySCF, in a triple-zeta basis with diffuse functions (quadruple zeta for CCSD(T)), on ωB97X-D3(BJ) structures, with a shared spin–orbit shift and, unless the value is vertical, zero-point energy. A member may never have been made. Each ion has the lowest form that any start reached. Other isomers weren't searched for, and may lie lower. The check that follows covers only the members that are marked as within it. On 16 measured thresholds of dissociative ionisation (of halomethanes, three hydrides and three carbonyls), ωB97M-V is off by a mean of 0.25 eV (2.1%), which passes the limit of 3% that was set beforehand, as do its trends."], "members": [{"member": "e⁻ + TaCl → Ta⁺ + Cl + 2 e⁻", "note": "The methods disagree on the spin of TaCl: the quintet is lower in PBE0-D3(BJ) and r²SCAN-D4, by up to 0.22 eV. The relaxed TaCl is taken as the triplet in every method. The spin–orbit shift, which is only rough for a transition metal's ions, is 0.16 eV for this value. Its own record has more doubts.", "ωB97M-V": 11.99, "PBE0-D3(BJ)": 11.72, "r²SCAN-D4": 11.69, "B2GP-PLYP-D3(BJ)": 11.87, "CCSD(T)": 11.92}, {"member": "e⁻ + TaCl2 → TaCl⁺ + Cl + 2 e⁻", "note": "The methods disagree on the spin of TaCl2: the doublet is lower in ωB97M-V, by up to 0.03 eV. The relaxed TaCl2 is taken as the quartet in every method.", "ωB97M-V": 12.53, "PBE0-D3(BJ)": 12.54, "r²SCAN-D4": 12.61, "B2GP-PLYP-D3(BJ)": 12.57, "CCSD(T)": 12.56}, {"member": "e⁻ + TaCl3 → TaCl2⁺ + Cl + 2 e⁻", "note": "The methods disagree on the spin of TaCl3: the triplet is lower in PBE0-D3(BJ), by up to 0.03 eV. The relaxed TaCl3 is taken as the singlet in every method. In ωB97M-V, TaCl3 is a mixture of spins (⟨S²⟩ is 0.43, against 0.00 for a pure singlet), and no energy is corrected for that.", "ωB97M-V": 12.68, "PBE0-D3(BJ)": 12.51, "r²SCAN-D4": 12.61, "B2GP-PLYP-D3(BJ)": 12.58, "CCSD(T)": 12.61}, {"member": "e⁻ + TaCl4 → TaCl3⁺ + Cl + 2 e⁻", "ωB97M-V": 11.96, "PBE0-D3(BJ)": 11.92, "r²SCAN-D4": 11.92, "B2GP-PLYP-D3(BJ)": 11.89, "CCSD(T)": 11.85}, {"member": "e⁻ + TaCl5 → TaCl4⁺ + Cl + 2 e⁻", "ωB97M-V": 10.77, "PBE0-D3(BJ)": 10.77, "r²SCAN-D4": 10.79, "B2GP-PLYP-D3(BJ)": 10.75, "CCSD(T)": 10.74}], "agreement": {"margin": 0.05, "all methods": {"on_each_member's_sign": {"agree": 5, "disagree": 0}, "on_each_pair's_order": {"agree": 8, "disagree": 1, "too_close_to_tell": 1}}, "PBE0-D3(BJ) against ωB97M-V": {"on_each_member's_sign": {"agree": 5, "disagree": 0}, "on_each_pair's_order": {"agree": 8, "disagree": 0, "too_close_to_tell": 2}, "mean_difference": -0.094, "mean_absolute_difference_as_percent_of_the_mean_size": 0.8, "mean_absolute_difference_in_changes_between_members_as_percent_of_their_mean_size": 16.6}, "r²SCAN-D4 against ωB97M-V": {"on_each_member's_sign": {"agree": 5, "disagree": 0}, "on_each_pair's_order": {"agree": 8, "disagree": 0, "too_close_to_tell": 2}, "mean_difference": -0.062, "mean_absolute_difference_as_percent_of_the_mean_size": 0.9, "mean_absolute_difference_in_changes_between_members_as_percent_of_their_mean_size": 19.4}, "B2GP-PLYP-D3(BJ) against ωB97M-V": {"on_each_member's_sign": {"agree": 5, "disagree": 0}, "on_each_pair's_order": {"agree": 8, "disagree": 0, "too_close_to_tell": 2}, "mean_difference": -0.054, "mean_absolute_difference_as_percent_of_the_mean_size": 0.6, "mean_absolute_difference_in_changes_between_members_as_percent_of_their_mean_size": 9.1}, "CCSD(T) against ωB97M-V": {"on_each_member's_sign": {"agree": 5, "disagree": 0}, "on_each_pair's_order": {"agree": 8, "disagree": 0, "too_close_to_tell": 2}, "mean_difference": -0.05, "mean_absolute_difference_as_percent_of_the_mean_size": 0.5, "mean_absolute_difference_in_changes_between_members_as_percent_of_their_mean_size": 7.3}}}, {"quantity": "the threshold at 0 K of dissociative attachment, with the electron on what remains, in eV", "methods_and_checks": ["A threshold is the least energy that an electron has to bring for the parts at rest, with no barrier or resonance calculated, and a negative one means that the step gives out energy. Single points in PySCF, in a triple-zeta basis with diffuse functions (quadruple zeta for CCSD(T)), on ωB97X-D3(BJ) structures, with a shared spin–orbit shift and, unless the value is vertical, zero-point energy. A member may never have been made. Each ion has the lowest form that any start reached. Other isomers weren't searched for, and may lie lower. Thresholds of attachment aren't checked against measurements."], "members": [{"member": "e⁻ + TaCl → Ta⁻ + Cl", "note": "The methods disagree on the spin of TaCl: the quintet is lower in PBE0-D3(BJ) and r²SCAN-D4, by up to 0.22 eV. The relaxed TaCl is taken as the triplet in every method. The spin–orbit shift, which is only rough for a transition metal's ions, is 0.26 eV for this value. Its own record has more doubts.", "ωB97M-V": 4.5, "PBE0-D3(BJ)": 4.19, "r²SCAN-D4": 4.22, "B2GP-PLYP-D3(BJ)": 4.47, "CCSD(T)": 4.31}, {"member": "e⁻ + TaCl2 → TaCl⁻ + Cl", "note": "The methods disagree on the spin of TaCl2: the doublet is lower in ωB97M-V, by up to 0.03 eV. The relaxed TaCl2 is taken as the quartet in every method. The spin–orbit shift, which is only rough for a transition metal's ions, is 0.40 eV for this value.", "ωB97M-V": 3.79, "PBE0-D3(BJ)": 4.05, "r²SCAN-D4": 4.19, "B2GP-PLYP-D3(BJ)": 3.99, "CCSD(T)": 3.86}, {"member": "e⁻ + TaCl3 → TaCl2⁻ + Cl", "note": "The methods disagree on the spin of TaCl3: the triplet is lower in PBE0-D3(BJ), by up to 0.03 eV. The relaxed TaCl3 is taken as the singlet in every method. The methods disagree on the spin of TaCl2⁻: the singlet is lower in r²SCAN-D4, by up to 0.10 eV. The relaxed TaCl2⁻ is taken as the triplet in every method. Its own record has more doubts.", "ωB97M-V": 3.26, "PBE0-D3(BJ)": 3.41, "r²SCAN-D4": 3.71, "B2GP-PLYP-D3(BJ)": 3.31, "CCSD(T)": 3.17}, {"member": "e⁻ + TaCl4 → TaCl3⁻ + Cl", "note": "The doublet of TaCl3⁻ lies too close to its quartet to be sure of its spin.", "ωB97M-V": 3.0, "PBE0-D3(BJ)": 2.99, "r²SCAN-D4": 3.15, "B2GP-PLYP-D3(BJ)": 3.15, "CCSD(T)": 2.96}, {"member": "e⁻ + TaCl5 → TaCl4⁻ + Cl", "note": "The singlet of TaCl4⁻ lies too close to its triplet to be sure of its spin.", "ωB97M-V": 1.59, "PBE0-D3(BJ)": 1.84, "r²SCAN-D4": 2.07, "B2GP-PLYP-D3(BJ)": 1.98, "CCSD(T)": 1.78}], "agreement": {"margin": 0.05, "all methods": {"on_each_member's_sign": {"agree": 5, "disagree": 0}, "on_each_pair's_order": {"agree": 9, "disagree": 0, "too_close_to_tell": 1}}, "PBE0-D3(BJ) against ωB97M-V": {"on_each_member's_sign": {"agree": 5, "disagree": 0}, "on_each_pair's_order": {"agree": 10, "disagree": 0}, "mean_difference": 0.068, "mean_absolute_difference_as_percent_of_the_mean_size": 6.1, "mean_absolute_difference_in_changes_between_members_as_percent_of_their_mean_size": 21.2}, "r²SCAN-D4 against ωB97M-V": {"on_each_member's_sign": {"agree": 5, "disagree": 0}, "on_each_pair's_order": {"agree": 9, "disagree": 0, "too_close_to_tell": 1}, "mean_difference": 0.24, "mean_absolute_difference_as_percent_of_the_mean_size": 10.9, "mean_absolute_difference_in_changes_between_members_as_percent_of_their_mean_size": 27.5}, "B2GP-PLYP-D3(BJ) against ωB97M-V": {"on_each_member's_sign": {"agree": 5, "disagree": 0}, "on_each_pair's_order": {"agree": 10, "disagree": 0}, "mean_difference": 0.152, "mean_absolute_difference_as_percent_of_the_mean_size": 5.1, "mean_absolute_difference_in_changes_between_members_as_percent_of_their_mean_size": 15.0}, "CCSD(T) against ωB97M-V": {"on_each_member's_sign": {"agree": 5, "disagree": 0}, "on_each_pair's_order": {"agree": 10, "disagree": 0}, "mean_difference": -0.012, "mean_absolute_difference_as_percent_of_the_mean_size": 3.6, "mean_absolute_difference_in_changes_between_members_as_percent_of_their_mean_size": 13.9}}}]}